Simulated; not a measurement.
{"formula": "PdAgAu14", "space_group": "Amm2", "property": "electric field gradients and quadrupole couplings", "method": {"name": "r²SCAN", "program": "dft", "known_error": "In our tests on 74 crystals, 83 quadrupole couplings of various elements lay typically 10% from the measured ones, and within 25% four times in five, though small ones can be far off."}, "notes": ["Spin–orbit coupling is left out, which can move the gradients at and beside Au. In our tests it moved some heavy elements' by next to nothing, and Bi's in Bi₂Se₃ by over half."], "caution": "Some of these results are doubtful; see the notes after them.", "structure": {"cell": {"a": 9.597, "b": 5.827, "c": 9.933}, "sites": [["Pd", "2a", 0, 0, 0], ["Ag", "2a", 0, 0, 0.5005], ["Au", "2b", 0.5, 0, 0.3418], ["Au", "2b", 0.5, 0, 0.8419], ["Au", "4c", 0.2462, 0, 0.1702], ["Au", "4c", 0.2488, 0, 0.6704], ["Au", "4d", 0, 0.2493, 0.7504], ["Au", "4e", 0.5, 0.2497, 0.0919], ["Au", "8f", 0.2471, 0.2491, 0.9214]], "relaxed_in": "r²SCAN", "starting_structure": "a calculated one from the Alexandria database"}, "values": {"sites": null}, "ground_state": {"method": "r²SCAN", "program": "dft", "energy_above_hull_meV_per_atom": 11, "magnetic_order": "none"}, "notes_on_the_results": {"notes": ["The gradients are for atoms at rest. Vzz is the tensor's principal value of largest size, in 10²¹ V/m², and η its asymmetry. C_Q is the size of eQVzz/h, for ¹⁹⁷Au, which has spin 3/2 and Q = +547 mb (Stone, IAEA, INDC(NDS)-0833, 2021). A site's number counts its element's sites in the structure's order. None is given as a value, since a gradient at Au didn't settle.", "At Au1, Vzz = +1.83 along a and η = 0.19, so ¹⁹⁷Au has C_Q = 24.3 MHz and its NQR line at 12.2 MHz. A coarser mesh of k-points changes it by 13%.", "At Au2, Vzz = +3.02 along a and η = 0.01, so ¹⁹⁷Au has C_Q = 39.9 MHz and its NQR line at 19.9 MHz. A coarser mesh of k-points changes it by 14%.", "The gradient at Au3 didn't settle, since its Vzz of about +1.01 changes by 0.28 on a coarser mesh of k-points.", "At Au4, Vzz = +3.13 along its bonds to Ag and Au and η = 0.09, so ¹⁹⁷Au has C_Q = 41.4 MHz and its NQR line at 20.7 MHz. A coarser mesh of k-points changes it by 12%.", "At Au5, Vzz = +5.89 towards a neighbouring Ag and η = 0.58, so ¹⁹⁷Au has C_Q = 77.9 MHz and its NQR line at 41.1 MHz. A coarser mesh of k-points changes it by 11%.", "At Au6, Vzz = +1.76 along a and η = 0.71, so ¹⁹⁷Au has C_Q = 23.3 MHz and its NQR line at 12.6 MHz. A coarser mesh of k-points changes it by 24%.", "At Au7, Vzz = +3.49 along its bonds to Ag and Au and η = 0.27, so ¹⁹⁷Au has C_Q = 46.2 MHz and its NQR line at 23.3 MHz. A coarser mesh of k-points changes it by 10%.", "By Löwdin's projections, Au4's d orbitals hold 9.78 electrons, and dxy + dx²−y² − (dxz + dyz)/2 − dz² is −0.01, with z along the axis of Vzz; Au5's d orbitals hold 9.78 electrons, and dxy + dx²−y² − (dxz + dyz)/2 − dz² is −0.01, with z along the axis of Vzz; Au7's d orbitals hold 9.78 electrons, and dxy + dx²−y² − (dxz + dyz)/2 − dz² is −0.01, with z along the axis of Vzz. These counts move charge from anions to cations, so they compare only between sites with like neighbours, and to about 0.03 electron. A positive imbalance makes Vzz more positive, but uneven p orbitals, which aren't counted, often outweigh it.", "Vzz at other sites: Pd +1.23, Ag −0.78. Vzz at Pd and Ag is unsure, since it changes much with the k-points.", "At another element's site that isn't called unsure, a coarser mesh of k-points may change the gradient by up to a quarter, or by 0.04 × 10²¹ V/m² where it is small."]}, "run_times": {"this_property": ["r²SCAN single point with electric field gradients, 2 runs (16 atoms, 800 eV cutoff): 71 s (847 k-points) and 89 s (336 k-points) on 16 vCPUs.", "r²SCAN single point (16 atoms, 864 k-points): 2.4 min on 16 vCPUs (Intel Xeon).", "Together these used 81 vCPU-minutes."]}}